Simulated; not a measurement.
{"formula": "YSc2N3", "space_group": "P-3m1", "property": "point defect", "of": {"defect": "Zr on Sc's site"}, "method": {"name": "HSE06 supercell at one k-point, with the atoms held where r²SCAN left them after a search in PBEsol, and corrected for its size", "program": "VASP 6.6.1, with our DFT code for the band gap and the permittivities, and pydefect 0.10.1 for the correction"}, "notes": ["Charges from +1 to −1 were calculated, in a supercell of 54 atoms whose images lie 9.8 Å apart. There, at one mean-value k-point, away from Γ, VASP relaxed nine defect structures with PBEsol, and then, with r²SCAN, the best at each charge that the defect held. A relaxation stops, often at its first step in the second functional, once it is predicted to gain under 4 meV more in the first or 8 meV in the second, and that gain is counted. One that runs out of steps may have up to 50 meV left. The size correction (after Kumagai and Oba) uses a static permittivity of 59.", "Only the nearest neighbours are listed, so longer bonds may be left out.", "A shallow level's depth isn't the hybrid's own, since the model takes its mass and permittivity from the study in r²SCAN."], "caution": "Some of these results are doubtful; see the notes after them.", "values": {"host_band_gap_eV": 0.91, "stable_charges": [1, 0], "transition_levels": [{"charges": "+1/0", "above_valence_band_eV": 0.91, "below_conduction_band_eV": 0.0, "kind": "shallow donor"}]}, "structure": {"cell": {"a": 3.278, "c": 8.029}, "sites": [["Y", "1a", 0, 0, 0], ["Sc", "2d", "1/3", "2/3", 0.3404], ["N", "1b", 0, 0, 0.5], ["N", "2d", "1/3", "2/3", 0.8198]], "relaxed_in": "r²SCAN", "starting_structure": "a calculated one from the Open Quantum Materials Database"}, "ground_state": {"method": "r²SCAN", "program": "our DFT code", "energy_above_hull_meV_per_atom": 54, "magnetic_order": "none"}, "notes_on_the_results": {"notes": ["VASP then ran HSE06 on two of the defect's structures and on the perfect cell, with the atoms held. Those are the states that were stable in r²SCAN or might become so, with any other spin that lay lowest in PBEsol but that neither of the two could hold, and the hybrid hasn't tested any other charge. The valence-band top is the perfect cell's highest level, moved by r²SCAN's step from its k-point to the true top, and the gap of 0.9 eV is HSE06's by our DFT code.", "As the Fermi level rises through the gap, the defect's charge goes from +1 to 0. (+1/0) is shallow: no deeper state of its electron was found, and a hydrogen-like model with a calculated band mass of 0.24 free-electron masses binds it by under 0.01 eV. No negative state was found to be stable in the gap.", "Counting from the valence-band top, the study from r²SCAN's energies, in the same gap, has (+1/0) shallow, under 0.01 eV from the conduction-band bottom by a hydrogen-like model.", "At a charge of +1, it has 6 N at 2.26 Å, where Sc had 6 N at 2.29 Å.", "In HSE06 some of the charge is in a band at a charge of 0, so that state is left out.", "Where Zr has a partly filled d or f shell, its levels are less sure, since its structures and spins come from semilocal functionals, and a hybrid too can misplace such a shell. At a charge of −1 the extra electrons spread widely from each of the search's usual starting structures that settled in PBEsol, whose conduction band lies too low. So three distorted starting structures were relaxed again at a k-point where that band lies 0.16 eV higher. None gave a settled structure with those electrons localised in the gap. A DX centre isn't ruled out.", "These further numbers aren't settled. A state at a charge of 0 isn't counted, since some of the charge is in a band. If it is counted, then by HSE06's own states, at +1 and 0, (+1/0) lies 1.09 eV inside the conduction band. The energy of so spread an electron depends on the cell. At its one k-point, the perfect crystal's lowest empty level lies 1.41 eV above the conduction-band bottom, and the electron gains up to 0.19 eV by exchange with itself.", "The remaining notes are on the crystal's structure and ground state.", "In r²SCAN, a gap as narrow as this crystal's is often half the real one, or less."], "on_the_method": {"known_error": "Twenty donors' levels were 0.13 eV from measured ones on average, but the eight deeper than 0.1 eV were 0.3 off and the worst 1.2."}}, "run_times": {"this_property": ["Our DFT code, r²SCAN single point (6 atoms, 144 k-points): 7 s on 4 vCPUs (Intel Xeon Platinum 8488C).", "Our DFT code, HSE06 single point with band energies (6 atoms, 243 k-points, bands at 1 k-point): 19 s on 16 vCPUs (AMD EPYC).", "Our DFT code, r²SCAN single point with band energies (6 atoms, 243 k-points, bands at 4 k-points): 4 s on 4 vCPUs (Intel Xeon 6975P-C).", "Our DFT code, r²SCAN DFPT Γ-point phonons, permittivity and Born charges with their ground state (6 atoms, 400 k-points, 1,176-point k-mesh for the density and further k-points of its own for the field's response): 26 s on 16 vCPUs (AMD EPYC).", "pydefect, finite-size charge corrections, 9 runs: 2 s each on 4 vCPUs, summing to 18 s.", "Its runs, timed or not, include those on the perfect crystal, and the semilocal search for the defect's structures."]}}